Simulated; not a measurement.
{"property": "XPS core-level shifts at a defect", "host": "bixbyite In₂O₃", "formula": "In2O3", "space_group": "Ia-3", "defect": "Ga on a site of In next to Si on a site of In", "symbol": "Ga_In–Si_In(+1)", "charge": 1, "series": ["Core-level shifts of Si in bixbyite In₂O₃", "Core-level shifts of Ga in bixbyite In₂O₃", "Core-level shifts of the host's atoms around a guest on a site of In next to Si on a site of In in bixbyite In₂O₃"], "method": "Every value is calculated by DFT, and not measured, in the plane-wave PAW program VASP 6.6.1. The cell has 160 sites, on a lattice from r²SCAN in our DFT code, with one mean-value k-point, a cutoff of 410 eV, a finer grid for the density than usual and the PAW files Ga_d_GW, In_d, O and Si_GW. The start is the lowest state of this charge in an earlier search of many sites, shapes and spins, in r²SCAN and HSE06. Its relaxation is in the meta-GGA r²SCAN, as a closed shell. That state's bonds, charges and core levels are used to choose at most three atoms, within 5.5 Å of the defect. On that structure, r²SCAN, the screened hybrid HSE06 and the GGA PBEsol give each one's binding energy as the difference of two total energies (ΔSCF), without and with a whole core hole. Its electron leaves the cell, the valence electrons relax, and the atoms and the other core electrons are held. The hole has no spin, and there is no spin–orbit coupling. Such an energy holds a constant of the PAW file, so only its shift is given, from a reference in the same supercell. Our own code aligns each cell with the perfect one by its far atoms' core levels, and takes out the potential of a charged defect's images, as Kumagai and Oba's point charges (Phys. Rev. B 89, 195205) in the crystal's calculated static permittivity. Bader charges are from critic2, with the smooth valence density summed in the whole density's basins, so they can differ from all-electron ones. The warm-ups start from neutral atoms' density, which in a charged cell draws a harmless warning from VASP's mixer (BRMIX).", "definitions": "A positive shift is to a higher binding energy. It's that between two peaks of one sample, with one Fermi level, in the limit of few defects. A defect that moves the Fermi level also moves all the peaks together, which isn't counted. A charged defect's own potential is counted, with no screening by free carriers or by a nearby defect of the other sign. The initial-state part is from the Kohn–Sham core level in the ground state, and the screening part is the rest, which is negative where the electrons screen the hole better than at the reference. The final state is the one that an SCF with a closed shell reached, and there are no satellites, widths or intensities. Few atoms lie beside a dilute defect, so a shift doesn't show that its peak could be seen. A small v is a vacancy.", "lab_check": "This method missed its lab check, whose mark was a mean miss of 25%. On 36 shifts of a host's atom with one or two known bonds changed, r²SCAN's mean miss was 0.63 eV, or 56% of the measured shifts' mean size (59% in HSE06 and 52% in PBEsol). Of the 34 that were measured at 0.3 eV or more, it gave 33 the right sign and 1 almost no shift, but it gave the smaller shift of Si–H in silicon the wrong sign. All are lines of O, C, Si, Ge or As, so no metal's line was checked, and none was measured at a lone defect in a bulk crystal. They are of the same bond at a surface, at an interface or in a film, where its strain, screening and charge differ. Our shift was too large in 13 of the 14 where our defect was charged (mostly O–H), and too small in 15 of the 22 where it was neutral. On 6 shifts between two forms of a guest, mostly in heavily doped or implanted samples, r²SCAN's mean miss was 2.55 eV (89%), with every sign right. Most of that miss is from two shifts in SiO₂ between forms of opposite charge, which it made about 2.5 times too large.", "known_error": "In our tests in r²SCAN, a cell about twice as large moved 35 shifts at 16 charged defects by a mean 0.02 eV (1.5% of their mean size) and at most 0.08, and 12 shifts at 6 neutral ones by a mean 0.04 eV (6%) and at most 0.15, at a deep defect in silicon. A cutoff of 600 eV with harder PAW files for the light elements moved 20 shifts by a mean 0.01 eV (0.7%). Like atoms' core levels in the perfect cells differ by up to 0.04 eV, and mostly by under 0.01, so a shift of under 0.1 eV means little. Searching 61 defects again, with three times the random moves, found a lower state at 7 of their 183 stable charges (4%).", "notes": ["In our tests on a few gas molecules, the frozen core of this PAW file for Si made Si 2p shifts about 10% larger than all-electron ΔSCF's in PySCF with bonds to F or Cl, and about 20% with bonds to O."], "lines": [{"line": "Si 2p", "atom": "Si1", "which": "the defect's own Si", "neighbours_in_r²SCAN": "4 O at 1.67 to 1.70 Å", "Bader_charge_in_r²SCAN_e": 3.19, "against": "the line of Si_In(+1) in the same crystal", "shift_eV": {"r²SCAN": -0.52, "HSE06": -0.54, "PBEsol": -0.52}, "agreement_between_methods": "The three methods agree on the sign. They span 0.02 eV, or 4% of their mean size.", "parts_in_r²SCAN_eV": {"initial_state": -0.82, "screening": 0.3}, "alignment_and_images_included_in_r²SCAN_eV": -0.08, "reference_sites_in_r²SCAN": [{"neighbours": "6 O at 1.86 Å", "Bader_charge_e": 3.2}]}, {"line": "Ga 2p", "atom": "Ga2", "which": "the defect's own Ga", "neighbours_in_r²SCAN": "5 O at 1.91 to 2.18 Å", "Bader_charge_in_r²SCAN_e": 1.94, "against": "the line of Ga_In(0) in the same crystal", "shift_eV": {"r²SCAN": 0.27, "HSE06": 0.26, "PBEsol": 0.27}, "agreement_between_methods": "The three methods agree on the sign. They span 0.01 eV, or 4% of their mean size.", "parts_in_r²SCAN_eV": {"initial_state": 0.27, "screening": 0.0}, "alignment_and_images_included_in_r²SCAN_eV": 0.21, "reference_sites_in_r²SCAN": [{"neighbours": "6 O at 2.05 Å", "Bader_charge_e": 1.96}]}, {"line": "O 1s", "atom": "O5", "which": "the O whose bonds the defect changes most, or one of several such, which is on or near a site of its own, 1.7 Å from the nearest part of the defect", "neighbours_in_r²SCAN": "1 Si at 1.69 Å and 3 In at 2.37 to 2.50 Å", "Bader_charge_in_r²SCAN_e": -1.5, "against": "the line of O in the perfect crystal", "shift_eV": {"r²SCAN": 0.82, "HSE06": 0.8, "PBEsol": 0.7}, "agreement_between_methods": "The three methods agree on the sign. They span 0.12 eV, or 16% of their mean size.", "parts_in_r²SCAN_eV": {"initial_state": 0.48, "screening": 0.34}, "alignment_and_images_included_in_r²SCAN_eV": 0.14, "reference_sites_in_r²SCAN": [{"neighbours": "4 In at 2.13 to 2.23 Å", "Bader_charge_e": -1.29}]}], "structure_in_r²SCAN": {"shape": "One Si lies 0.34 Å from a 6-fold site of In, with 4 O at 1.67 to 1.70 Å. One Ga lies on a 6-fold site of In, with 5 O at 1.91 to 2.18 Å. Those two atoms are 3.52 Å apart. The site of In that holds Si is of kind 2 of 2, which has 6 O at 2.13 to 2.23 Å in the perfect crystal. The site of In that holds Ga is of kind 2 of 2, which has 6 O at 2.13 to 2.23 Å in the perfect crystal.", "largest_force_eV_per_Å": 0.04, "nearest_and_most_shifted_atoms": {"columns": "atom, x, y and z (Å from the defect's middle), Bader charge (e), and initial-state shift (eV; Ga 2p, In 3d, O 1s and Si 2p) from its own site in the perfect crystal, or for one of the defect's own atoms from its reference", "rows": ["Si1 -0.037 -1.160 -1.325 +3.19 -0.82", "Ga2 0.037 1.160 1.325 +1.94 +0.27", "O3 -1.150 -0.322 -0.412 -1.49 +0.34", "O4 -1.057 -2.079 -2.315 -1.49 +0.63", "O5 0.777 -0.141 -2.407 -1.50 +0.48", "O6 0.781 -2.159 -0.226 -1.50 +0.48", "O7 1.427 0.563 0.157 -1.28 -0.22", "O8 1.013 2.558 2.208 -1.30 +0.24", "O9 -1.085 2.432 0.316 -1.29 +0.37", "O10 -1.457 0.366 2.398 -1.29 +0.44", "O11 1.148 -0.155 2.663 -1.28 +0.11", "O12 1.660 -2.800 -2.742 -1.27 -0.41", "In13 2.501 1.379 3.424 +1.94 +0.15", "In14 2.414 -1.050 1.156 +1.93 +0.52", "In15 -0.349 -1.142 3.751 +1.94 +0.27", "In16 0.000 -3.386 -3.893 +1.95 +0.11", "In17 -0.077 1.678 -3.813 +1.92 +0.65", "In18 -0.070 -4.005 1.162 +1.92 +0.67", "O19 -1.087 -2.477 2.160 -1.28 +0.52", "O20 1.137 2.812 -2.441 -1.27 +0.54", "O21 1.145 -5.132 -0.221 -1.27 +0.54"]}, "references": {"Ga_In(0)": "One Ga lies on a 6-fold site of In, with 6 O at 2.05 Å. The site of In that holds Ga is of kind 1 of 2, which has 6 O at 2.18 Å in the perfect crystal.", "Si_In(+1)": "One Si lies on a 6-fold site of In, with 6 O at 1.86 Å. The site of In that holds Si is of kind 1 of 2, which has 6 O at 2.18 Å in the perfect crystal."}, "primitive_cell_Å": ["5.0785 5.0785 5.0785", "5.0785 -5.0785 -5.0785", "-5.0785 5.0785 -5.0785"], "supercell_matrix": [[-1, 1, 0], [-1, -1, -2], [-1, -2, -1]], "nearest_image_Å": 14.4}, "run_times": ["r²SCAN relaxation in VASP, with core levels and a triplet's single point, 3 runs (160 atoms): 812 to 1,233 s each on 16 vCPUs (AMD EPYC).", "r²SCAN relaxation of the perfect cell in VASP, with core levels (160 atoms): 517 s on 16 vCPUs (AMD EPYC).", "r²SCAN single point in VASP, and its Bader charges in critic2, 4 runs (160 atoms): 512 to 1,088 s each on 16 vCPUs (AMD EPYC, Intel Xeon).", "r²SCAN single points without a core hole and with each, in VASP, from a semilocal warm-up, 4 runs (160 atoms): 830 to 1,853 s each on 16 vCPUs (AMD EPYC, Intel Xeon).", "HSE06 single point without a core hole, in VASP, from a semilocal warm-up, 4 runs (160 atoms): 2,047 to 2,460 s each on 16 vCPUs (AMD EPYC).", "HSE06 single point with a core hole, in VASP, from a semilocal warm-up, 6 runs (160 atoms): 1,544 to 2,971 s each on 16 vCPUs (AMD EPYC, Intel Xeon).", "PBEsol single points without a core hole and with each, in VASP, from a semilocal warm-up, 4 runs (160 atoms): 354 to 921 s each on 16 vCPUs (AMD EPYC, Intel Xeon).", "PBEsol single point without a core hole, in VASP, from a semilocal warm-up (160 atoms): 293 s on 16 vCPUs (Intel Xeon)."]}